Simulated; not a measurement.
{"material": "amorphous SiO₂/largely crystalline HfO₂ with an oxide layer of Th, at 10.9×10¹⁴ cations/cm²", "family": "thinner and thicker dipole layers between amorphous silica and largely crystalline hafnia", "design": {"dopant": "Th", "codopant": null, "share": 50, "cations": 12}, "added_cations_1e14_per_cm2": {"Th": 10.88}, "method": "Learned potentials made this structure. NEP89 quenched the two films, and PET-MAD relaxed them, and then, with every mass set to 25 u, melted the middle of the stack at 5000 K, held it at 3200 K for 4.5 ps, cooled it to 1400 K in 9 ps and then to 100 K, and relaxed it. r²SCAN at 500 eV (PAW, Γ point, dipole correction) then relaxed it for up to 12 steps, towards 0.12 eV/Å. Atoms tagged 0 stayed where the potentials put them, and those tagged 2 moved as one body. The undoped stacks' and crystalline oxides' values were calculated beforehand in the DFT code, with the same PAW files. A threshold shift is the vacuum step of a blank, which is the same stack with a layer of HfO₂, less this stack's. The blank's layer has as many cations as this one. What HSE06 adds to the blank is taken from a blank with eight. No cell was tested for whether bonds still join the silica to the hafnia.", "check_against_measurements": "At this dose the method failed its check. With La, Al and Y, mean shifts from the blank were 0.37 V off, where predicting no shift gives 0.29, though the three came out in the measured order. From the stack with no layer, which wasn't the check's zero, they were 0.20 V off. The measured values were interpolated or scaled from other doses, and the other elements and quantities are unchecked at this one. No measured shift was compared for Th.", "limits": "There is no silicon channel, gate metal or fixed charge, and the layer was put at the interface by hand. The potentials have no explicit long-range electrostatics. PET-MAD's energies favour large dipoles more than r²SCAN's do, so it probably exaggerates differences between layers. The slab's free faces can set its gap. The melt's height is fixed by an assumed volume for each oxide, which the added thickness mostly repeats.", "note": "This is one small glass. Its step scatters from glass to glass by 0.6 to 1.2 V, depending on the layer, so only the mean of many is a prediction. A state's shares are as the DFT code divides it among the atoms, and another division would give other shares.", "zero_of_the_shifts": "The blank only adds HfO₂ to HfO₂, which should shift nothing, yet its vacuum step lies 0.41 ± 0.05 V from that of the stack with no layer, for an unknown cause. So the zero of these shifts is unsure by about that much, and those from the blank were mostly more negative than the measured ones.", "threshold_shift_of_all_cells_V": {"mean": -0.515, "standard_error": 0.069, "cells": 127, "mean_from_the_stack_with_no_layer": -0.105}, "r2SCAN": {"vacuum_step_hafnia_less_silica_eV": -1.642, "slab_gap_eV": 3.973, "highest_filled_state_shares": {"O": 0.92, "Si": 0.0, "Hf": 0.02, "Th": 0.05}, "lowest_empty_state_shares": {"O": 0.39, "Si": 0.0, "Hf": 0.61, "Th": 0.0}, "threshold_shift_V": -0.214, "largest_force_left_eV_per_angstrom": 0.098, "dopants": {"Th": {"effective_coordination_number": 5.76, "oxygen_bond_angstrom": 2.354, "share_of_its_oxygens_on_Si": 0.38, "share_of_its_oxygens_on_Hf": 0.33}}, "Si_O_Si_bridges": 41, "oxygens_on_one_Si": 14, "O_O_bonds": 0}, "structure_from_the_learned_potentials": {"cell_angstrom": [10.5, 10.5, 32.0], "elements": "O O Si O O Si O Si Si O O O Si O O O O O O O O O O Si O O O O O Si Si O Si Si O O O O Si O O O O Si Si O Si Si Si O O Si Si O Si O O O Si O O O Si O Si O O Si O O O Si O O Hf O O O Hf O Hf O O O O O O Hf O O Hf O O O O O Hf O Hf O Hf O Hf O Hf Hf O Hf Hf Hf O Hf O O Hf O O Hf O Hf O Hf O O O O O O O O Hf Hf O Hf O O O O Hf O Hf O O O Th Th O Th O O O Th O Th Th O Th O O O O O O O O O Th Th O O O Th O O O O O O Th Th", "tags": "101110010000011110111100011001100101111000100010100000101101001000011010121221211211122112111121122211222212222121212122112212211112111222211212111111111111111111111111111111111111", "positions_angstrom": [[6.46, 6.696, 11.142], [4.267, 9.809, 9.06], [1.659, 1.842, 11.547], [1.86, 2.55, 17.577], [0.262, 2.554, 11.052], [1.011, 0.326, 7.013], [6.202, 9.382, 7.14], [7.608, 0.103, 11.948], [4.406, 6.244, 7.482], [1.91, 1.123, 5.912], [3.037, 5.492, 7.873], [6.726, 3.792, 5.452], [10.164, 8.204, 6.9], [1.161, 6.636, 10.254], [2.064, 4.214, 9.693], [3.968, 10.49, 13.245], [8.164, 3.067, 11.8], [7.624, 4.59, 7.87], [2.639, 9.342, 10.939], [7.41, 0.234, 13.535], [2.687, 2.801, 12.323], [2.477, 1.249, 10.26], [8.337, 10.475, 8.131], [10.288, 6.881, 9.442], [7.386, 8.302, 9.179], [1.238, 0.712, 12.646], [7.548, 9.013, 11.645], [5.408, 3.419, 7.734], [9.9, 5.67, 8.436], [3.401, 9.206, 12.388], [9.486, 5.261, 16.046], [10.489, 1.35, 7.719], [3.357, 1.663, 6.438], [2.259, 5.493, 10.724], [8.288, 2.269, 6.799], [1.439, 2.678, 14.95], [3.784, 6.104, 10.737], [5.599, 3.037, 12.834], [7.608, 7.742, 10.662], [9.252, 4.658, 5.948], [2.946, 2.609, 7.719], [0.332, 9.541, 6.287], [9.685, 5.62, 14.515], [2.288, 4.052, 8.048], [7.985, 3.82, 6.48], [8.599, 2.178, 9.434], [6.539, 2.79, 11.546], [4.647, 9.438, 7.519], [2.799, 10.301, 9.62], [0.233, 6.815, 6.265], [1.908, 10.267, 8.237], [6.268, 4.406, 8.723], [8.918, 1.454, 8.037], [4.84, 5.424, 6.116], [0.745, 2.874, 16.39], [10.433, 8.205, 8.515], [10.409, 8.519, 14.992], [6.223, 3.728, 10.204], [7.622, 9.087, 7.794], [9.124, 7.07, 10.615], [4.16, 0.255, 6.666], [5.475, 5.844, 8.69], [9.21, 2.145, 10.957], [4.175, 7.852, 7.272], [10.364, 5.351, 6.904], [8.543, 8.26, 6.741], [1.026, 4.237, 7.047], [4.94, 6.65, 11.784], [4.824, 5.792, 13.143], [4.233, 2.712, 5.522], [6.523, 1.137, 11.239], [5.255, 3.833, 6.137], [7.788, 10.168, 16.528], [6.72, 0.801, 26.487], [6.87, 2.588, 22.368], [6.723, 4.301, 26.497], [1.469, 0.799, 26.488], [5.768, 9.606, 20.783], [2.764, 9.542, 26.119], [4.849, 9.277, 16.029], [7.067, 6.117, 22.449], [9.49, 2.549, 24.728], [5.62, 0.772, 22.835], [0.383, 4.274, 22.894], [2.882, 4.102, 22.277], [9.161, 7.801, 26.54], [6.768, 6.048, 24.536], [4.42, 4.503, 20.98], [5.284, 2.607, 20.991], [6.765, 9.551, 24.53], [1.744, 5.832, 22.476], [8.251, 7.804, 22.727], [4.361, 4.855, 16.201], [0.559, 9.825, 20.829], [6.769, 2.558, 24.534], [1.318, 10.219, 16.803], [9.54, 4.231, 21.165], [1.517, 6.045, 24.536], [2.767, 2.545, 26.121], [6.721, 7.802, 26.489], [7.078, 9.545, 22.415], [8.528, 9.458, 20.895], [8.016, 9.548, 26.114], [4.237, 9.544, 24.728], [0.103, 0.799, 25.014], [8.017, 2.547, 26.118], [7.616, 8.018, 18.136], [8.017, 6.048, 26.121], [2.765, 6.043, 26.123], [0.102, 7.798, 25.015], [3.91, 7.795, 26.546], [4.329, 0.739, 21.146], [3.915, 4.294, 26.548], [4.157, 0.672, 18.917], [5.351, 7.796, 25.018], [3.318, 6.442, 21.406], [4.239, 6.046, 24.735], [9.437, 0.84, 20.971], [1.468, 7.795, 26.491], [0.106, 4.298, 25.018], [5.639, 7.802, 22.745], [1.726, 9.736, 22.455], [9.161, 0.796, 26.539], [9.488, 9.549, 24.722], [9.928, 0.81, 18.953], [3.909, 0.79, 26.541], [1.519, 2.555, 24.534], [10.336, 7.762, 19.18], [3.22, 9.313, 21.127], [2.598, 1.758, 20.609], [4.644, 7.841, 20.749], [5.356, 4.298, 25.022], [5.867, 6.021, 20.716], [1.689, 2.428, 22.373], [5.618, 4.401, 22.852], [4.241, 2.548, 24.734], [1.515, 9.546, 24.532], [9.164, 4.296, 26.542], [5.35, 0.796, 25.016], [8.22, 2.667, 20.719], [9.759, 7.892, 21.104], [1.472, 4.298, 26.496], [3.468, 4.472, 19.245], [9.489, 6.048, 24.732], [2.026, 0.466, 14.619], [6.077, 9.798, 18.17], [2.274, 7.231, 17.612], [3.846, 7.086, 16.202], [9.443, 4.488, 19.089], [2.3, 8.654, 13.468], [8.487, 6.194, 20.822], [3.599, 4.037, 13.829], [0.563, 5.812, 20.867], [0.946, 5.85, 18.562], [4.403, 3.07, 17.59], [6.32, 3.99, 18.566], [9.584, 9.02, 16.971], [2.338, 6.178, 14.879], [7.271, 0.776, 19.219], [8.154, 4.559, 16.615], [3.941, 1.942, 15.287], [6.144, 1.739, 16.85], [4.642, 8.203, 12.174], [2.97, 0.815, 22.804], [4.843, 7.79, 18.78], [0.72, 7.794, 22.691], [0.706, 6.972, 13.589], [5.76, 0.579, 14.85], [0.228, 2.563, 20.97], [9.075, 0.605, 11.464], [0.385, 4.48, 16.588], [1.705, 0.559, 18.829], [8.118, 4.325, 22.614], [9.874, 2.066, 16.527], [9.647, 6.564, 17.045], [8.078, 0.866, 22.537], [1.89, 5.326, 12.304], [0.332, 0.787, 22.858], [8.141, 2.36, 18.014], [7.568, 5.888, 18.609]]}, "structure_after_r2SCAN": {"cell_angstrom": [10.5, 10.5, 32.0], "elements": "O O Si O O Si O Si Si O O O Si O O O O O O O O O O Si O O O O O Si Si O Si Si O O O O Si O O O O Si Si O Si Si Si O O Si Si O Si O O O Si O O O Si O Si O O Si O O O Si O O Hf O O O Hf O Hf O O O O O O Hf O O Hf O O O O O Hf O Hf O Hf O Hf O Hf Hf O Hf Hf Hf O Hf O O Hf O O Hf O Hf O Hf O O O O O O O O Hf Hf O Hf O O O O Hf O Hf O O O Th Th O Th O O O Th O Th Th O Th O O O O O O O O O Th Th O O O Th O O O O O O Th Th", "tags": "101110010000011110111100011001100101111000100010100000101101001000011010121221211211122112111121122211222212222121212122112212211112111222211212111111111111111111111111111111111111", "positions_angstrom": [[6.48, 6.682, 11.149], [4.267, 9.809, 9.06], [1.726, 1.895, 11.428], [1.542, 2.617, 17.034], [0.32, 2.594, 10.93], [1.011, 0.326, 7.013], [6.202, 9.382, 7.14], [7.723, 0.087, 11.922], [4.406, 6.244, 7.482], [1.91, 1.123, 5.912], [3.037, 5.492, 7.873], [6.726, 3.792, 5.452], [10.164, 8.204, 6.9], [1.2, 6.69, 10.19], [2.06, 4.22, 9.67], [3.979, 10.672, 12.909], [8.25, 3.066, 11.782], [7.624, 4.59, 7.87], [2.535, 9.315, 10.884], [7.533, 0.216, 13.5], [2.773, 2.862, 12.147], [2.555, 1.268, 10.172], [8.337, 10.475, 8.131], [10.288, 6.881, 9.442], [7.386, 8.302, 9.179], [1.26, 0.74, 12.474], [7.621, 9.003, 11.622], [5.408, 3.419, 7.734], [9.9, 5.67, 8.436], [3.432, 9.284, 12.269], [9.233, 5.443, 15.43], [10.489, 1.35, 7.719], [3.357, 1.663, 6.438], [2.272, 5.515, 10.648], [8.288, 2.269, 6.799], [1.292, 2.927, 14.454], [3.799, 6.098, 10.726], [5.743, 2.988, 12.848], [7.616, 7.732, 10.655], [9.252, 4.658, 5.948], [2.946, 2.609, 7.719], [0.332, 9.541, 6.287], [9.506, 5.783, 13.905], [2.288, 4.052, 8.048], [7.985, 3.82, 6.48], [8.599, 2.178, 9.434], [6.638, 2.784, 11.515], [4.647, 9.438, 7.519], [2.796, 10.294, 9.594], [0.233, 6.815, 6.265], [1.908, 10.267, 8.237], [6.268, 4.406, 8.723], [8.918, 1.454, 8.037], [4.84, 5.424, 6.116], [0.491, 3.052, 15.837], [10.433, 8.205, 8.515], [10.134, 8.716, 14.402], [6.259, 3.727, 10.204], [7.622, 9.087, 7.794], [9.151, 7.066, 10.63], [4.16, 0.255, 6.666], [5.475, 5.844, 8.69], [9.283, 2.147, 10.919], [4.175, 7.852, 7.272], [10.364, 5.351, 6.904], [8.543, 8.26, 6.741], [1.026, 4.237, 7.047], [4.94, 6.735, 11.753], [4.725, 6.047, 13.19], [4.233, 2.712, 5.522], [6.604, 1.121, 11.24], [5.255, 3.833, 6.137], [7.553, 10.7, 16.198], [6.339, 1.046, 25.89], [6.47, 2.846, 21.745], [6.342, 4.545, 25.9], [1.088, 1.044, 25.891], [5.322, 9.882, 20.216], [2.383, 9.786, 25.522], [4.51, 9.75, 15.628], [6.672, 6.367, 21.836], [9.109, 2.793, 24.131], [5.222, 1.047, 22.248], [-0.05, 4.503, 22.284], [2.428, 4.347, 21.72], [8.78, 8.045, 25.943], [6.387, 6.292, 23.939], [3.972, 4.809, 20.496], [4.838, 2.893, 20.373], [6.384, 9.795, 23.933], [1.301, 6.075, 21.882], [7.858, 8.039, 22.153], [3.976, 5.123, 15.902], [0.015, 10.052, 20.284], [6.388, 2.802, 23.937], [1.063, 10.277, 16.329], [9.116, 4.443, 20.551], [1.136, 6.29, 23.939], [2.386, 2.789, 25.524], [6.34, 8.047, 25.892], [6.672, 9.77, 21.821], [8.002, 9.574, 20.216], [7.635, 9.792, 25.517], [3.856, 9.788, 24.131], [-0.278, 1.043, 24.417], [7.636, 2.791, 25.521], [7.214, 8.25, 17.219], [7.636, 6.292, 25.524], [2.384, 6.287, 25.526], [-0.279, 8.042, 24.418], [3.529, 8.039, 25.949], [3.914, 1.012, 20.597], [3.534, 4.538, 25.951], [3.826, 0.948, 18.386], [4.97, 8.04, 24.421], [2.886, 6.737, 20.865], [3.858, 6.29, 24.138], [8.758, 1.031, 20.081], [1.087, 8.039, 25.894], [-0.276, 4.543, 24.421], [5.226, 8.072, 22.152], [1.266, 9.99, 21.863], [8.78, 1.04, 25.942], [9.107, 9.794, 24.125], [9.651, 0.979, 18.201], [3.528, 1.034, 25.944], [1.138, 2.799, 23.937], [9.89, 7.988, 18.552], [2.728, 9.598, 20.424], [2.146, 2.008, 20.022], [4.219, 8.116, 20.157], [4.975, 4.542, 24.425], [5.416, 6.304, 20.15], [1.201, 2.643, 21.758], [5.207, 4.65, 22.268], [3.86, 2.792, 24.137], [1.134, 9.79, 23.935], [8.783, 4.541, 25.944], [4.969, 1.04, 24.419], [7.732, 2.992, 20.109], [9.352, 8.123, 20.487], [1.091, 4.542, 25.899], [2.998, 4.745, 18.762], [9.108, 6.292, 24.135], [2.074, 0.648, 14.451], [5.771, 10.086, 17.648], [1.978, 7.535, 17.18], [3.533, 7.446, 15.704], [9.103, 4.719, 18.473], [2.492, 8.703, 13.488], [8.047, 6.433, 20.198], [3.292, 4.28, 13.721], [0.136, 6.075, 20.27], [0.648, 6.081, 17.989], [4.102, 3.292, 17.288], [6.066, 4.283, 17.964], [9.24, 9.258, 16.347], [1.96, 6.338, 14.602], [7.122, 1.031, 18.788], [7.882, 4.728, 15.944], [3.746, 2.234, 14.981], [5.84, 2.01, 16.463], [4.687, 8.331, 11.94], [2.567, 1.046, 22.197], [4.54, 8.088, 18.198], [0.302, 8.037, 22.114], [0.54, 7.205, 13.142], [5.685, 1.051, 14.324], [-0.304, 2.705, 20.387], [9.17, 0.594, 11.397], [0.082, 4.636, 16.076], [1.373, 0.627, 18.373], [7.708, 4.585, 22.033], [9.625, 2.233, 15.803], [9.361, 6.756, 16.407], [7.666, 1.085, 21.856], [1.793, 5.345, 12.176], [-0.005, 1.021, 22.353], [7.906, 2.563, 17.258], [7.254, 6.141, 17.944]]}, "run_times": ["melt and quench of 2 cells with the learned potential PET-MAD, 64 runs (180 atoms): 2,198 to 5,347 s each on 4 vCPUs (AMD EPYC, Intel Xeon).", "r²SCAN relaxation, 127 runs (180 atoms): 214 to 1,680 s each on 16 vCPUs (AMD EPYC, Intel Xeon).", "HSE06 single point, 4 runs (180 atoms): 546 to 1,137 s each on 16 vCPUs (AMD EPYC, Intel Xeon)."]}